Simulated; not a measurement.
{"formula": "CrSi4P4", "space_group": "P1", "property": "magnetic moments under pressure", "method": {"name": "r²SCAN, from cells of slightly less and more volume with the shape and atoms relaxed, at 0 K", "program": "dft", "known_error": "In our tests of r²SCAN on three strongly magnetic metals, the net moment's fall with pressure was within 12% of the measured one in two of them, but three times too small in YFe₂, and in 29 crystals whose d ln m/d ln V was 1 or more, another meta-GGA found no magnetic order in half, and typically differed by a factor of two in the rest."}, "notes": ["The remaining notes are on the crystal's structure and ground state.", "r²SCAN puts the magnetic metals Cr, Fe and Co too low in energy beside many of their compounds, so one that has been made can seem unstable, most of all where that element is among its competing phases.", "r²SCAN can give a metal moments that are too large, or that the real one lacks, and can choose the wrong order."], "structure": {"cell": {"a": 4.979, "b": 5.683, "c": 6.216, "alpha": 85.81, "beta": 68.34, "gamma": 70.72}, "sites": [["Cr", "1a", 0, 0, 0], ["Si", "1a", 0.2335, 0.3336, 0.4299], ["Si", "1a", 0.3561, 0.5819, 0.8767], ["Si", "1a", 0.6684, 0.7612, 0.2238], ["Si", "1a", 0.8401, 0.9582, 0.6859], ["P", "1a", 0.159, 0.0053, 0.3179], ["P", "1a", 0.3406, 0.2183, 0.7534], ["P", "1a", 0.6152, 0.4017, 0.121], ["P", "1a", 0.7629, 0.6302, 0.5607]], "relaxed_in": "r²SCAN", "starting_structure": "a calculated one from the Alexandria database"}, "values": {"log_moment_slope_with_log_volume": 1.29, "hydrostatic_bulk_modulus_GPa": 100.0}, "ground_state": {"method": "r²SCAN", "program": "dft", "energy_above_hull_meV_per_atom": 36, "magnetic_order": "ferromagnetic"}, "notes_on_the_results": {"notes": ["With 2% less and more volume (steps of 0.02 in ln V), and the shape and atoms relaxed, in the same magnetic order, the pressure changes by +2.09 and −1.91 GPa, which is a bulk modulus of 100 GPa. Each 1% of volume changes a by 0.34%, b by 0.31% and c by 0.33%, and the angles too.", "The integral of the spin density's size, which is 0.35 μB per atom, changes by −2.51% when squeezed and by +2.64% when stretched, so d ln m/d ln V is 1.29. The net moment doesn't change."]}, "run_times": {"this_property": ["r²SCAN relaxation in a fixed cell, 9 runs (9 atoms, 630 k-points, spin-polarised): from 51 s (3 steps) to 2.0 min (4 steps) on 16 vCPUs, summing to 11 min."]}}